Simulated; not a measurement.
{"formula": "Ni7AsP2", "space_group": "I4/mmm", "property": "relaxed structure and formation energy", "method": {"name": "r²SCAN", "program": "dft", "known_error": "On compounds other than oxides and halides in our tests, it missed measured formation enthalpies by 0.06 eV per atom and volumes by 1.6% on average. Its competing phases and elements may have used any of our builds. Put on one zero, their energies agreed within 0.13 meV per atom in nine of ten, but about one magnetic run in fifty ended in another state."}, "notes": ["A learned potential took the relaxation's first steps, and DFT finished it. No distortion of lower symmetry was looked for, except any that an order of spins or orbitals brings, so the crystal may be unstable against one.", "The hull is built from a list of measured and predicted phases of these elements, in the same method. Most of those were relaxed by a learned potential and then loosely by DFT, which in a few left the potential's cell as it was.", "In our tests the cohesive energies of 22 transition metals missed by 0.4 eV per atom on average, and a compound carries its elements' errors in proportion.", "The states at the Fermi level are averaged over about 0.1 eV.", "A label such as Ni1 counts that element's sites, in the structure's order.", "Our list of phases has no other structure of this formula, so none was compared."], "caution": "Some of these results are doubtful; see the notes after them.", "structure": {"cell": {"a": 3.641, "c": 17.324}, "sites": [["Ni", "2a", 0, 0, 0], ["Ni", "4d", 0, 0.5, 0.25], ["Ni", "8g", 0, 0.5, 0.1008], ["As", "2b", 0, 0, 0.5], ["P", "4e", 0, 0, 0.1727]], "relaxed_in": "r²SCAN", "before_relaxation": {"source": "a calculated one from the Alexandria database", "space_group": "I4/mmm", "cell": {"a": 3.665, "c": 17.65}, "sites": [["Ni", "2a", 0, 0, 0], ["Ni", "4d", 0, 0.5, 0.25], ["Ni", "8g", 0, 0.5, 0.1016], ["As", "2b", 0, 0, 0.5], ["P", "4e", 0, 0, 0.1734]]}}, "values": {"formation_energy_eV_per_atom": -0.383, "energy_above_hull_meV_per_atom": 34, "cohesive_energy_eV_per_atom": 4.6, "band_gap_eV": 0.0, "states_at_fermi_level_per_eV_per_atom": 0.72, "unenhanced_sommerfeld_coefficient_mJ_per_K2_per_mol_of_atoms": 1.7, "density_g_per_cm3": 7.92, "volume_Å3_per_atom": 11.48, "magnetic_order": "none", "list_of_orders": [{"order": "parallel spins", "energy_meV_per_magnetic_atom": -0.5}, {"order": "no moments", "energy_meV_per_magnetic_atom": 0}], "dimensions_of_bonding": 3, "is_polar": false, "nearest_neighbours_Å": {"Ni–P": 2.21, "Ni–As": 2.52, "Ni–Ni": 2.52}, "neighbours": {"Ni1": "8 Ni at 2.52 Å and 4 As at 2.57 Å", "Ni2": "4 P at 2.26 Å and 6 Ni (4 at 2.57 and 2 at 2.59 Å) [NiP₄ tetrahedron]", "Ni3": "2 P at 2.21 Å (111° apart), 7 Ni (2 at 2.52, 4 at 2.57 and 1 at 2.59 Å) and 2 As at 2.52 Å [NiP₂As₂ tetrahedron, angles 92 to 113°]", "As": "12 Ni (8 at 2.52 and 4 at 2.57 Å) [AsNi₁₂ cuboctahedron]", "P": "8 Ni (4 at 2.21 and 4 at 2.26 Å) [PNi₈ cube]"}, "lowest_mixture_of_other_formulas": [{"formula": "Ni3P", "space_group": "I-4", "share_of_atoms": 0.55, "formation_energy_eV_per_atom": -0.438, "structure_is_from": "the Materials Project"}, {"formula": "Ni11As8", "space_group": "P4_12_12", "share_of_atoms": 0.237, "formation_energy_eV_per_atom": -0.309, "structure_is_from": "the Materials Project"}, {"formula": "Ni12P5", "space_group": "I4/m", "share_of_atoms": 0.212, "formation_energy_eV_per_atom": -0.485, "structure_is_from": "the Materials Project"}], "energy_above_that_mixture_meV_per_atom": 34}, "notes_on_the_results": {"notes": ["In a separate calculation of its elastic constants at 0 K, a strain lowered the structure's energy, so it came out mechanically unstable. These values are for it undistorted.", "Through its 4 As, Ni1 shares edges with 12 Ni, and corners with 20 Ni (Ni–As–Ni 121 to 180°). Through its 4 P, Ni2 shares edges with 6 Ni, and corners with 16 Ni (Ni–P–Ni 107 to 178°). Through its 2 As and 2 P, Ni3 shares edges with 8 Ni, and corners with 20 Ni (Ni–As/P–Ni 92 to 180°).", "The formation energy is relative to ferromagnetic fcc Ni, black As (not its usual form) and black P (measured enthalpies usually start from red P or else from white P, which lies higher).", "The relaxed crystal is itself among the listed phases, one from Alexandria.", "This is the lowest state found from eight collinear starts. The list's distances and energies, per magnetic atom, are from rougher runs with fewer k-points, on the structure relaxed from parallel spins. With the two compared states relaxed and with the full k-points, the lowest of them loses its moments. The atoms that count as magnetic here are 6/7 of the Ni."]}, "run_times": {"relaxation_and_ground_state": ["The learned potential PET-OMat, first guess at the structure, which DFT may not use (10 atoms): 8 s on 4 vCPUs (Intel Xeon).", "r²SCAN single point, 12 runs: from 8 s (10 atoms, 288 k-points, light settings) to 58 s (10 atoms, 800 k-points, spin-polarised) on 4 vCPUs (AMD EPYC), summing to 5.0 min.", "r²SCAN single point (20 atoms, 144 k-points, spin-polarised, light settings): 16 s on 16 vCPUs (AMD EPYC).", "r²SCAN relaxation (10 atoms, 400 k-points, 5 steps): 10 s on 16 vCPUs (AMD EPYC).", "r²SCAN single point with band energies (10 atoms, 512 k-points, bands at 184 k-points): 10 s on 16 vCPUs (AMD EPYC).", "Together these used 30 vCPU-minutes."]}}